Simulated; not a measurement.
{"formula": "Cs3B6H12Se4Br", "space_group": "P6_3mc", "property": "point defect", "of": {"defect": "Ba on Cs's site"}, "method": {"name": "r²SCAN supercell at one k-point, searched from several starting structures in PBEsol, corrected for its size, and set against HSE06's band edges", "program": "VASP 6.6.1, with our DFT code for the band edges and the permittivity, and pydefect 0.10.1 for the correction"}, "notes": ["Charges from +1 to −1 were calculated, in a supercell of 104 atoms whose images lie 10.7 Å apart. There, at one mean-value k-point, away from Γ, VASP relaxed twelve defect structures with PBEsol, and then, with r²SCAN, the best at each charge that the defect held. A relaxation stops, often at its first step in the second functional, once it is predicted to gain under 4 meV more in the first or 8 meV in the second, and that gain is counted. One that runs out of steps may have up to 50 meV left. The size correction (after Kumagai and Oba) uses a static permittivity of 5.4 to 5.9 by axis.", "This Ba has its usual valence at a charge of +1, so at −1 the last electrons may be trapped on the host's atoms beside it. Only the nearest neighbours are listed, so longer bonds may be left out. HSE06 often makes so wide a gap too narrow, by a few tenths of an eV or, in the widest, by over 2 eV, so levels may lie further from one edge or both than is given, and one just inside the true gap may be missed. The edges' error also passes into the formation energies of charged states, and of those with a shallow or localised carrier.", "The remaining notes are on the crystal's structure and ground state.", "The gap in r²SCAN is typically 20 to 30% too narrow, by our tests."], "values": {"host_band_gap_eV": 5.62, "stable_charges": [1, -1], "transition_levels": [{"charges": "+1/-1", "above_valence_band_eV": 4.28, "below_conduction_band_eV": 1.34}], "formation_energy_with_fermi_level_at_valence_band_top_eV": {"+1": -0.73, "0": 3.72, "-1": 7.83}, "formation_energy_with_fermi_level_in_mid_gap_eV": 2.08, "growth_for_these_energies": {"chemical_potentials_from_elements_at_0_K_eV": {"Ba": -5.34, "Cs": -2.87}, "in_equilibrium_with": ["solid CsBr from the Materials Project", "solid Cs₃(B₁₂H₁₂)Br from the Materials Project", "solid BSe₂ from the Materials Project", "solid Cs₄B₉Se₉ from the Materials Project", "solid CsBa₂Br₅ from the Materials Project"]}, "capture_of_a_carrier": {"charge_before": -1, "captures": "hole", "zero_phonon_line_eV": 4.12, "relaxation_energy_eV": 0.67, "mean_phonon_energy_meV": 97, "huang_rhys_factor": null, "classical_barrier_to_nonradiative_capture_eV": 4.4, "emission_peak_if_radiative_eV": 3.45, "emission_width_at_300_K_eV": 0.62}}, "structure": {"cell": {"a": 10.721, "c": 8.887}, "sites": [["Cs", "6c", 0.1558, 0.8442, 0], ["B", "6c", 0.2308, 0.7692, 0.3657], ["B", "6c", 0.4363, 0.5637, 0.6689], ["H", "6c", 0.4338, 0.5662, 0.8046], ["H", "6c", 0.4963, 0.5037, 0.6174], ["H", "12d", 0.1076, 0.4044, 0.3236], ["Se", "2b", "1/3", "2/3", 0.2765], ["Se", "6c", 0.2258, 0.7742, 0.5969], ["Br", "2a", 0, 0, 0.254]], "relaxed_in": "r²SCAN", "starting_structure": "a calculated one from the Materials Project"}, "ground_state": {"method": "r²SCAN", "program": "our DFT code", "energy_above_hull_meV_per_atom": 0, "magnetic_order": "none"}, "notes_on_the_results": {"notes": ["Aligned by the mean electrostatic potential, HSE06's valence-band top lies 0.38 eV below r²SCAN's, and its conduction-band bottom 0.23 eV above r²SCAN's, whose gap is 5.01 eV with the supercell's settings. Unless it is said below, a deep level stays put while those edges move, so its depth changes by that edge's shift.", "The level (+1/−1) takes more than one electron at once (negative U), and there the charge 0 lies 0.16 eV higher.", "At a charge of +1, it has 8 H at 2.87 to 3.63 Å, 2 Br at 3.20 to 3.23 Å, 1 B at 3.30 Å and 4 Se at 3.61 to 4.06 Å, where Cs had 8 H at 3.16 to 3.40 Å, 1 B at 3.54 Å, 2 Br at 3.63 to 3.67 Å and 4 Se at 3.81 to 4.11 Å. At a charge of −1, it has 4 H at 2.77 to 3.34 Å, 2 B at 2.87 to 3.56 Å, 2 Br at 3.32 Å and 3 Se at 3.50 to 3.98 Å, where Cs had 8 H at 3.16 to 3.40 Å, 1 B at 3.54 Å, 2 Br at 3.63 to 3.67 Å and 4 Se at 3.81 to 4.11 Å (of which 4 H are now 3.62 to 3.79 Å away and 1 Se is now 4.37 Å away), and lies 0.4 Å off the site, and one B atom has moved 1.2 Å towards the defect's site.", "By these energies the crystal can't form from Br₂ and H₂ at 1000 K and 1 bar (−1.08 eV for Br and −0.71 eV for H), so the growth that needs the least of those gases is taken, whether or not it is the best.", "At a charge of −1 the defect can capture a hole from the valence-band top, which frees 4.12 eV. The atoms then move, by 11.0 amu^½ Å in mass-weighted distance, and give 0.67 eV to phonons, so the emission peaks at 3.45 eV. Of that relaxation, 0.21 eV is the correction for the cell's size, mostly for the ions' polarisation beyond it. The motion and its forces are only those within the cell. By the forces that set off that motion, the phonons' mean energy is 97 meV, and so the Huang–Rhys factor is 7.0. That makes the band 0.60 eV wide at half its height in the cold, and 0.62 eV at 300 K. The two states' parabolas cross 4.4 eV up, which is the classical barrier to capture without light. Any error in HSE06's gap passes into these energies. This capture is at the level (0/−1), 4.12 eV above the valence-band top and 1.50 eV below the conduction-band bottom. That isn't among the levels above, since the state at a charge of 0 misses being stable by 0.16 eV where it comes nearest. In that state, with one unpaired electron and 73% of the atoms' spin on one B and one Ba, it has 8 H at 2.86 to 3.80 Å, 2 Br at 3.29 Å, 1 B at 3.32 Å and 4 Se at 3.51 to 4.13 Å, where Cs had 8 H at 3.16 to 3.40 Å, 1 B at 3.54 Å, 2 Br at 3.63 to 3.67 Å and 4 Se at 3.81 to 4.11 Å, and lies 0.3 Å off the site. Stiff modes rule the phonons' mean energy, and far softer ones the atoms' motion, so that Huang–Rhys factor can't be trusted. The hole is taken from its band's edge, though by this method it first traps itself in this crystal, by 0.59 eV, which would lower the zero-phonon line by as much. In our tests in GaN, this method's emission peaks were 0.15 to 0.9 eV too low.", "With the Fermi level less than 0.73 eV above the valence-band top its energy is below zero, so it would form until it had pushed the Fermi level back."], "on_the_method": {"known_error": "Twenty donors' levels were 0.15 eV from measured ones on average, but the seven deeper than 0.1 eV were 0.4 off and the worst 1.4; formation energies were 0.5 eV off for Schottky and Frenkel pairs, nearly all in halides, and a like calculation of neutral oxygen vacancies was 0.8 eV off."}}, "run_times": {"this_property": ["Our DFT code, r²SCAN single point (52 atoms, 3×3×3 k-mesh): 54 s on 4 vCPUs (Intel Xeon).", "Our DFT code, HSE06 single point with band energies (52 atoms, 12 k-points, bands at 2 k-points): 2.2 min on 32 vCPUs (AMD EPYC).", "Our DFT code, r²SCAN single point with band energies (52 atoms, 36 k-points, bands at 4 k-points): 12 s on 16 vCPUs (AMD EPYC).", "Our DFT code, r²SCAN DFPT Γ-point phonons, permittivity and Born charges with their ground state (52 atoms, 3×3×3 k-mesh, further k-points of its own for the field's response): 4.3 min on 16 vCPUs (Intel Xeon).", "pydefect, finite-size charge corrections, 17 runs: 2 to 3 s each on 4 vCPUs, summing to 36 s.", "Its runs, timed or not, include those on the perfect crystal, and any on an element, but not those behind its hull of competing phases."]}}